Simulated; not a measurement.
{"formula": "Ba5Co4MnO14", "space_group": "P2_1", "property": "magnetic ground state among collinear orders", "method": {"name": "r²SCAN+U (U = 2.3 eV on Co and 1.7 eV on Mn)", "program": "dft", "known_error": "On oxides and halides with a U in our tests, it told rightly whether a magnet has a net moment or is an antiferromagnet in 158 of 184, missed measured ordered moments by 0.3 μB on average, and gave an order to 10 of 11 that really have none. Its competing phases and elements may have used any of our builds. Put on one zero, their energies agreed within 0.13 meV per atom in nine of ten, but about one magnetic run in fifty ended in another state."}, "notes": ["The moments are spins alone, and a site's is that within a sphere whose radius is about 0.4 of its atom's shortest bond.", "A label such as Co1 counts that element's sites, in the structure's order.", "In our tests on oxides, the gap in r²SCAN with a U missed measured ones by 0.5 eV on average, and was about as often too wide as too narrow."], "caution": "Some of these results are doubtful; see the notes after them.", "values": {"magnetic_order": "ferrimagnetic", "kind_of_order_is_decided_in_this_method": false, "net_moment_μB_per_formula_unit": 7.0, "magnetisation_T": 0.25, "site_moments_μB": {"Co1": 2.88, "Co4": 2.89, "Co3": 0.18, "Mn": -2.53, "O1": 0.5, "O14": 0.52, "O13": 0.34, "O12": 0.05, "O2": 0.25, "O4": 0.33, "O5": 0.32, "O6": 0.05, "O7": 0.05, "O11": 0.27, "O10": 0.26}, "list_of_orders": [{"order": "spins opposed in all of the Co4–Mn pairs at 3.77 Å, none of the Co1–Mn pairs at 3.77 Å, none of the Co1–Co4 pairs at 4.65 Å and half of the Mn–Mn pairs at 7.50 Å", "energy_meV_per_magnetic_atom": -7.7}, {"order": "the ground state's order (spins opposed in all of the Co4–Mn pairs at 3.77 Å, all of the Co1–Mn pairs at 3.77 Å, none of the Co1–Co4 pairs at 4.65 Å and none of the Mn–Mn pairs at 7.50 Å)", "energy_meV_per_magnetic_atom": -7.0}, {"order": "spins opposed in all of the Co4–Mn pairs at 3.77 Å, all of the Co1–Mn pairs at 3.77 Å, none of the Co1–Co4 pairs at 4.65 Å and all of the Mn–Mn pairs at 7.50 Å", "energy_meV_per_magnetic_atom": -6.6}, {"order": "parallel spins", "energy_meV_per_magnetic_atom": 0}]}, "structure": {"cell": {"a": 9.826, "b": 5.675, "c": 11.912, "beta": 90.03}, "sites": [["Ba", "2a", 0.0781, 0, 0.2276], ["Ba", "2a", 0.0863, 0.997, 0.5766], ["Ba", "2a", 0.2521, 0.5189, 0.9981], ["Ba", "2a", 0.4121, 0.0012, 0.7699], ["Ba", "2a", 0.4195, 0.998, 0.423], ["Co", "2a", 0.0839, 0.9994, 0.861], ["Co", "2a", 0.2498, 0.4975, 0.4996], ["Co", "2a", 0.2504, 0.4987, 0.7068], ["Co", "2a", 0.4171, 0.0013, 0.1397], ["Mn", "2a", 0.2498, 0.4995, 0.2923], ["O", "2a", 0.0863, 0.9735, 0.0061], ["O", "2a", 0.0897, 0.5035, 0.1947], ["O", "2a", 0.1033, 0.4969, 0.6032], ["O", "2a", 0.1683, 0.7495, 0.7993], ["O", "2a", 0.1693, 0.2611, 0.8096], ["O", "2a", 0.1761, 0.7185, 0.3928], ["O", "2a", 0.1767, 0.2775, 0.3915], ["O", "2a", 0.3236, 0.2771, 0.6032], ["O", "2a", 0.3243, 0.7188, 0.602], ["O", "2a", 0.3295, 0.2629, 0.1923], ["O", "2a", 0.3306, 0.7463, 0.1987], ["O", "2a", 0.397, 0.4974, 0.3923], ["O", "2a", 0.4134, 0.5049, 0.8033], ["O", "2a", 0.4197, 0.9814, 0.9943]], "relaxed_in": "r²SCAN+U (U = 2.3 eV on Co and 1.7 eV on Mn)", "starting_structure": "a calculated one from the Materials Project"}, "ground_state": {"method": "r²SCAN+U", "program": "dft", "energy_above_hull_meV_per_atom": 14}, "notes_on_the_results": {"notes": ["A second start reached a lower form with another magnetic state, so the kind of order isn't decided.", "By their coarse meshes of k-points, the list's energies can be several meV off.", "The crystal's relaxation began in space group P2_1/m with 48 atoms in the primitive cell, and didn't keep that symmetry.", "Started from a learned potential's guess instead, DFT relaxes the crystal into another form, with space group P2_1 and 13.84 Å³ per atom, which is 6 meV per atom lower, and which the energy above the hull doesn't count. That form is ferromagnetic, with moments of up to 2.68 μB within atomic spheres.", "The magnetic order is undecided, since the lowest states are too close to rank with confidence. One of them has opposed spins and no net moment, and the values are for another. Spins are opposed in all of the Co4–Mn pairs at 3.74 Å and in all of the Co1–Mn pairs at 3.75 Å. The pairs that O bridges at over 140° are Co–O–Mn at 3.75 Å (163 to 168°), all opposed; and Co–O–Co at 3.75 Å (162 to 170°), all parallel.", "No state is clearly lower than this one, of those found from 52 collinear starts. The list's distances and energies, per magnetic atom, are from rougher runs with fewer k-points, on the structure relaxed from parallel spins. With the two compared states relaxed and with the full k-points, this state lies 10.7 meV per magnetic atom below parallel spins. The gap depends on the order: in r²SCAN+U and on the same k-points, another state, with opposed spins and no net moment, has a gap that is 0.07 eV wider. The list leaves out further states, from −6.6 up. The atoms that count as magnetic here are half of the Co and all of the Mn.", "A run that starts from free atoms' orbitals, with high parallel spins, ends instead in another insulating state. Before DFT's relaxation, which may have begun from a structure that a learned potential had relaxed, that lies 53 meV per atom above the lowest state that a search of the orbitals finds."]}}